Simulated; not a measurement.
{"formula": "SrMnO3", "space_group": "Pm-3m", "property": "electric field gradients and quadrupole couplings", "method": {"name": "r²SCAN+U (U = 1.7 eV on Mn)", "program": "dft", "known_error": "In our tests on 74 crystals, none a known magnet or with a U, 83 quadrupole couplings lay typically 10% from the measured ones, but small ones can be far off, and in four salts with nearly degenerate d orbitals Fe's Mössbauer splittings were mostly 1.6 to 3 times too large."}, "notes": ["The gradients are for atoms at rest. Vzz is the tensor's principal value of largest size. A coupling is the size of eQVzz/h, for the isotope's tabulated quadrupole moment Q (Stone, IAEA, INDC(NDS)-0833, 2021).", "The gradients are those of the magnetic state, whose order, uneven filling of the orbitals or slight distortion can give a site a gradient or an asymmetry that the structure's symmetry forbids. Where it makes a site's atoms differ, the largest is given. An NQR line leaves out the hyperfine field of that order, which would split it.", "The remaining notes are on the crystal's structure and ground state.", "In our tests on oxides, the gap in r²SCAN with a U missed measured ones by 0.5 eV on average, and was about as often too wide as too narrow.", "r²SCAN+U can choose the wrong magnetic order, or give one to a crystal that really has none."], "values": {"sites": {"Sr": {"Vzz_1e21_V_per_m2": 0.0}, "Mn": {"Vzz_1e21_V_per_m2": 0.0}, "O": {"Vzz_1e21_V_per_m2": 12.7, "asymmetry": 0.0, "Vzz_axis": "along ⟨100⟩ (towards a neighbouring Mn)", "isotope": "17O", "quadrupole_coupling_size_MHz": 7.88, "highest_NQR_line_MHz": 2.36}}}, "structure": {"cell": {"a": 3.798}, "sites": [["Sr", "1a", 0, 0, 0], ["Mn", "1b", 0.5, 0.5, 0.5], ["O", "3c", 0, 0.5, 0.5]], "relaxed_in": "r²SCAN+U (U = 1.7 eV on Mn)", "starting_structure": "a calculated one from the Materials Project"}, "ground_state": {"method": "r²SCAN+U", "program": "dft", "energy_above_hull_meV_per_atom": 40, "magnetic_order": "antiferromagnetic"}, "notes_on_the_results": {"notes": ["Among the atoms of O, Vzz lies along 3 different directions.", "By Löwdin's projections, O's p orbital along the axis of Vzz holds 1.47 electrons, and the two across it 1.76 each on average. These counts move charge from anions to cations, so they compare only between sites with like neighbours, and to about 0.03 electron. In our tests such counts followed large changes of a gradient, but not always those of about 10%.", "The remaining notes are on the crystal's structure and ground state.", "The crystal lies 40 meV per atom above another structure of this formula, one from the Materials Project in space group C222_1."]}, "run_times": {"this_property": ["r²SCAN+U single point with electric field gradients (10 atoms, 7×7×7 k-mesh, spin-polarised): 10 s on 4 vCPUs (AMD EPYC).", "r²SCAN+U single point (10 atoms, 7×7×7 k-mesh, spin-polarised): 13 s on 4 vCPUs (AMD EPYC).", "Together these used 92 vCPU-seconds."]}}